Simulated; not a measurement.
{"material": "amorphous Co₇₁P₂₀B₉", "nominal_atomic_percent": {"B": 9.0, "Co": 71.0, "P": 20.0}, "how_its_cells_were_made": "The learned potential PET-OMat-S 1.0 cooled 4 melts of about 100 atoms (starting temperature 2300 to 2400 K) at 63 to 67 K/ps, with its pressure corrected to DFT's, to 45% of their starting temperature, and then to 300 K in a few ps. VASP, in r²SCAN at one k-point, with collinear spin from a ferromagnetic start, then relaxed each glass's atoms and volume at 0 K. So fast a quench leaves more disorder than a real glass has, and the composition may really crystallise or unmix.", "cell": "Number 4 of 4. One cell's values scatter about the glass's.", "atoms_in_the_cell": {"B": 9, "Co": 71, "P": 20}, "structure": {"method": "A learned potential's quench, relaxed in r²SCAN by VASP.", "cubic_cell_side_angstrom": 10.116, "positions_angstrom": {"B": [[0.66, 5.37, 1.06], [1.78, 6.46, 3.85], [5.66, 0.47, 3.35], [8.05, 0.35, 1.36], [7.32, 9.3, 2.68], [1.27, 7.82, 8.31], [4.55, 10.06, 1.95], [0.08, 9.27, 9.0], [9.61, 6.53, 0.42]], "Co": [[2.91, 2.43, 4.24], [4.25, 7.9, 1.15], [5.11, 3.53, 3.3], [7.69, 5.85, 9.89], [8.11, 7.6, 3.59], [0.09, 1.11, 8.36], [6.6, 7.13, 1.67], [3.51, 0.28, 3.69], [8.55, 5.57, 2.01], [6.17, 7.23, 5.25], [3.59, 5.65, 10.04], [0.27, 6.91, 2.44], [4.67, 9.13, 5.27], [1.04, 5.79, 9.28], [4.25, 0.78, 0.09], [1.95, 3.74, 0.55], [4.49, 6.34, 3.08], [8.64, 7.78, 6.02], [8.27, 9.86, 9.46], [9.5, 4.13, 0.17], [2.83, 6.26, 7.62], [6.38, 1.26, 9.16], [2.73, 8.09, 3.19], [5.5, 6.51, 9.02], [9.15, 0.03, 3.09], [1.02, 8.01, 0.31], [0.82, 3.5, 4.96], [9.15, 4.46, 6.3], [0.43, 3.53, 8.04], [8.76, 2.25, 1.79], [2.57, 2.14, 8.51], [8.69, 8.33, 1.22], [7.31, 5.85, 7.27], [0.54, 9.12, 6.94], [6.62, 5.53, 3.43], [10.03, 5.95, 4.56], [2.72, 3.78, 6.53], [0.31, 6.55, 6.98], [7.12, 3.35, 0.16], [9.16, 7.59, 8.78], [4.94, 8.9, 8.96], [0.99, 0.8, 4.86], [1.21, 1.87, 2.44], [5.24, 1.58, 4.99], [5.99, 1.71, 1.6], [7.76, 3.25, 7.89], [2.92, 4.74, 4.01], [2.37, 6.01, 1.87], [6.75, 3.82, 5.57], [8.23, 0.04, 7.14], [3.08, 8.71, 7.25], [7.3, 1.87, 3.83], [3.56, 2.07, 1.94], [5.66, 5.06, 1.13], [4.99, 5.22, 6.83], [6.29, 9.55, 0.94], [7.04, 9.63, 4.73], [3.18, 0.96, 6.17], [9.21, 2.09, 6.06], [5.46, 8.53, 3.16], [5.76, 0.15, 6.95], [3.49, 6.95, 5.24], [4.5, 3.18, 9.93], [0.65, 4.27, 2.72], [5.17, 2.69, 7.39], [0.08, 0.32, 0.72], [8.63, 4.0, 3.88], [6.86, 8.24, 7.5], [2.04, 9.82, 9.12], [2.54, 9.85, 1.48], [0.51, 8.35, 4.41]], "P": [[2.64, 4.31, 8.62], [7.89, 5.82, 5.12], [4.04, 0.59, 8.09], [9.63, 2.11, 3.81], [8.72, 1.99, 9.66], [0.75, 9.03, 2.31], [4.52, 3.7, 5.35], [3.02, 7.73, 9.42], [7.04, 1.75, 6.35], [3.7, 4.28, 1.84], [1.92, 1.53, 0.36], [5.96, 4.38, 8.72], [4.83, 7.42, 7.02], [1.76, 5.57, 5.73], [7.01, 8.01, 9.66], [9.19, 5.26, 8.36], [2.38, 9.14, 5.25], [9.22, 9.79, 5.28], [1.29, 2.0, 6.66], [7.05, 3.64, 2.32]]}}, "density": {"method": "The volume that VASP's r²SCAN gave after the learned potential's quench.", "known_error": "Against 31 measured amorphous metals it was 3% high on average, and its root-mean-square error in a change was 9%.", "g_per_cm3": 7.86}}